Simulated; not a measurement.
{"formula": "SrIr2GeSi", "space_group": "I4mm", "property": "optical response and colour of a metal", "method": {"name": "r²SCAN", "program": "our DFT code", "known_error": "In our tests on 21 metals, its reflectance near 633 nm missed the measured one by 4 percentage points in the median, but by 19 to 28 in copper, TiN and AuAl₂, and in an earlier test by 38 in VN."}, "notes": ["The spectrum is that of independent particles, without local fields or spin–orbit coupling. The free electrons' damping isn't calculated, but taken as 0.1 eV. The transitions between bands are smeared by 0.1 eV, and their lifetimes, which would smooth peaks and dips, are left out.", "A reflectance is a flat surface's at normal incidence, and the colour is that of its mirror reflection in daylight. They and ε are means over polarisations. The film is free-standing and has that mean ε, and the sunlight is AM1.5G. The sphere is far smaller than the wavelength, and a value for a range is a mean over photon energy. The dip is the lowest clear local minimum from 390 to 750 nm, and its place is only rough.", "The lowest plasmon is taken as the first energy at which ε₁ rises through zero with an ε₂ under 2, or under 5 if that zero is sharp. The strongest peak of energy loss can lie far higher. Over 8 eV ε₁ often grazes zero, so the plasmon can be many eV wide, and another zero could have counted. Its energy hasn't been tested against measurement."], "values": {"unscreened_plasma_energy_of_free_electrons_eV": 4.07, "least_unscreened_plasma_energy_over_polarisations_eV": 3.58, "polarisation_of_plasmon_and_onset": "along c", "lowest_plasmon_eV": 15.25, "interband_onset_eV": null, "reflectance_percent": {"450 nm": 35, "550 nm": 41, "633 nm": 44, "650 nm": 46}, "permittivity_at_633_nm": {"ε1": 2.7, "ε2": 14}, "dip_in_reflectance": {"wavelength_nm": 460, "reflectance_percent": 35}, "interband_ε2": {"0.5 eV": 13, "0.75 eV": 14, "1 eV": 15, "1.25 eV": 17, "1.5 eV": 16, "2 eV": 13, "3 eV": 12, "5 eV": 7.4}, "colour_CIELAB": {"L*": 70, "a*": -1, "b*": 6, "C*": 6}, "sunlight_absorbed_by_an_opaque_piece_percent": 52, "daylight_through_a_10_nm_film_percent": 34, "width_of_hyperbolic_range_eV": 0.0, "absorption_of_a_small_sphere_in_water_um2_per_um3": {"400 to 700 nm": 16, "700 to 1350 nm": 6.7}, "mean_interband_ε2_from_800_to_2500_nm": 15}, "structure": {"cell": {"a": 4.16, "c": 10.642}, "sites": [["Sr", "2a", 0, 0, 0], ["Ir", "4b", 0, 0.5, 0.2458], ["Ge", "2a", 0, 0, 0.3731], ["Si", "2a", 0, 0, 0.6381]], "relaxed_in": "r²SCAN", "starting_structure": "a calculated one from the Open Quantum Materials Database"}, "ground_state": {"method": "r²SCAN", "program": "our DFT code", "energy_above_hull_meV_per_atom": 0, "magnetic_order": "none"}, "repeats": [{"of": "a metal's optical spectrum", "report": ["Where the record gives no value, any figure that this repeat has for it isn't a value either.", "Optical spectrum by independent particles, in VASP with r²SCAN, on the structure that r²SCAN relaxed in our DFT code, without local fields or spin–orbit coupling. It takes from our DFT code what the highest bands add to ε₁. The free electrons' damping isn't calculated, but taken as 0.1 eV. VASP smears the transitions by 0.2 eV, against 0.1 in our DFT code, so more of the lowest ones' absorption can show at 0.5 eV.", "The free electrons' plasma energy is 4.04 eV (3.6 across c and 4.9 along c). The plasmon is given for light polarised along c, where the crystal conducts best. That polarisation's ε₁ first rises through zero at 1.99 eV, but with an ε₂ of 5.9 that is too damped to count as a plasmon. The lowest zero that is sharp, or has little loss, is the plasmon at 15.32 eV.", "The transitions between bands give a mean ε₂ of 13 at 0.5 eV, 15 at 1 eV, 14 at 2 eV, 11 at 3 eV and 7.4 at 5 eV. Up to 8 eV, it has peaks of 16 at 1.4 eV and 12 at 3.4 eV. For light polarised along c, their ε₂ is already over 1 at 0.3 eV, the lowest energy that is looked at, so no onset is given. A clear window, in which it stays under 1 just above the plasmon, is looked for only where the plasmon lies under 5 eV.", "At 633 nm (1.96 eV) the mean ε is 3.3 + 14i, which carries no surface plasmon at this wavelength, so that the quality −ε₁/ε₂ counts as 0, and a flat surface reflects 44%, as a mean over polarisations. By axis, ε is 5.1 + 18i across c and −0.37 + 6.0i along c. By axis it reflects 49% across c and 35% along c, a contrast of 13 points by the unrounded values.", "It reflects 36% at 450 nm, 41% at 550 nm and 46% at 650 nm, with a dip to 36% at 459 nm. In daylight that is a lightness L* of 70, with a* = 1 (red is positive and green negative) and b* = 5 (yellow is positive and blue negative), for a chroma of 5.", "An opaque piece absorbs 52% of sunlight (AM1.5G), and a free film 10 nm thick, with its ε averaged over directions, would pass 34% of daylight.", "A sphere of it in water, far smaller than the wavelength, has a cross-section for absorption, in μm² for each μm³, of 16 from 400 to 700 nm and 6.8 from 700 to 1350 nm, as means over photon energy. It has no strong, clear peak between 0.5 and 5 eV, but rises to 52 by 5 eV. The sphere's plasmon needs ε₁ near −3.5 and a small ε₂.", "From 800 to 2500 nm the transitions between bands give a mean ε₂ of 15. Within that range their ε₂ is 13 at 0.5 eV, 14 at 0.75 eV, 15 at 1 eV, 16 at 1.25 eV and 16 at 1.5 eV.", "From 6.33 eV to 8 eV, the highest that is looked at, ε₁ is negative for one polarisation and positive for another, and that is the widest of several such stretches. But to count as hyperbolic it has to be larger in size than ε₂ in both, and no such range is 0.05 eV wide. Within that stretch it comes nearest at 6.71 eV, where ε is 1.0 + 5.8i across c and −1.3 + 7.0i along c.", "These values are from the mean of the spectra on several k-meshes, whose plasma energies are 4.0, 4.1 and 4.1 eV."]}], "notes_on_the_results": {"notes": ["The free electrons' plasma energy is 4.07 eV (3.6 across c and 4.9 along c). The plasmon is given for light polarised along c, where the crystal conducts best. That polarisation's ε₁ first rises through zero at 1.98 eV, but with an ε₂ of 5.6 that is too damped to count as a plasmon. The lowest zero that is sharp, or has little loss, is the plasmon at 15.25 eV.", "Up to 8 eV, the mean ε₂ of the transitions between bands has local peaks of 16 at 1.6 eV and 13 at 3.4 eV. For light polarised along c, the ε₂ of the transitions between bands is already over 1 at 0.3 eV, the lowest energy that is looked at, so no onset is given. A clear window, in which it stays under 1 just above the plasmon, is looked for only where the plasmon lies under 5 eV.", "At 633 nm, by axis, ε is 4.2 + 18i across c and −0.24 + 5.6i along c. Depending on the polarisation, it reflects 49% across c and 34% along c, a contrast of 15 points.", "Between 0.5 and 5 eV, a small sphere of it in water absorbs with its most prominent peak at 2.52 eV, where its cross-section for each volume is 19 μm² per μm³ and ε is 2.7 + 5.8i for the polarisation that absorbs most. By 5 eV that cross-section has risen further, to 51. The sphere's plasmon needs ε₁ near −3.5 and a small ε₂.", "From 0.68 eV to 1.97 eV, ε₁ is negative for one polarisation and positive for another, and that is the widest of several such stretches. But to count as hyperbolic it has to be larger in size than ε₂ in both, and no such range is 0.05 eV wide. Within that stretch it comes nearest at 0.95 eV, where ε is 14 + 14i across c and −22 + 20i along c."]}, "run_times": {"this_property": ["Our DFT code, r²SCAN single point with independent-particle optics (5 atoms, 800 k-points, 43 empty bands): 9.4 min on 4 vCPUs (AMD EPYC)."]}}